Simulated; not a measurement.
{"formula": "MgCdZn2O4", "space_group": "I-42m", "property": "band gap under pressure", "method": {"name": "r²SCAN, from cells of slightly less and more volume with the shape and atoms relaxed, at 0 K", "program": "dft", "known_error": "In our tests of r²SCAN on nine mostly stiff crystals without moments, the gap's dE/d ln V was on average 1.0 eV from the measured one and its dE/dP 7 meV per GPa, though a soft crystal's error per GPa can be many times that."}, "notes": ["The remaining notes are on the crystal's structure and ground state.", "The gap of an oxide of Zn, Cd, In or tetravalent Sn in r²SCAN is often half the real one."], "values": {"gap_slope_with_pressure_meV_per_GPa": 9.0, "gap_slope_with_log_volume_eV": -1.18, "least_direct_gap_slope_with_log_volume_eV": -1.18, "hydrostatic_bulk_modulus_GPa": 131}, "structure": {"cell": {"a": 4.715, "c": 9.195}, "sites": [["Mg", "2a", 0, 0, 0], ["Cd", "2b", 0, 0, 0.5], ["Zn", "4d", 0, 0.5, 0.25], ["O", "8i", 0.2293, 0.2293, 0.1334]], "relaxed_in": "r²SCAN", "starting_structure": "a calculated one from the Alexandria database"}, "ground_state": {"method": "r²SCAN", "program": "dft", "energy_above_hull_meV_per_atom": 72, "band_gap_eV": 1.33, "magnetic_order": "none"}, "notes_on_the_results": {"notes": ["With 2% less and more volume (steps of 0.02 in ln V), and the shape and atoms relaxed, the pressure changes by +2.73 and −2.51 GPa, which is a bulk modulus of 131 GPa. Each 1% of volume changes a by 0.27% and c by 0.47%.", "The r²SCAN gap changes by +23 meV when squeezed and by −24 meV when stretched, so dE/d ln V is −1.18 eV and dE/dP is 9.0 meV per GPa.", "The gap stays direct, so the least direct gap has nearly the same slope."]}, "run_times": {"this_property": ["r²SCAN relaxation in a fixed cell, 7 runs (8 atoms, 400 k-points): from 12 s (1 step) to 22 s (3 steps) on 4 vCPUs, summing to 1.7 min.", "r²SCAN single point with band energies, 3 runs (8 atoms, 5×5×5 k-mesh, bands at 39 k-points): 7 to 8 s each on 4 vCPUs (AMD EPYC), summing to 23 s.", "Together these used 8.5 vCPU-minutes."]}}